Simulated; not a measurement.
{"formula": "YAuOS", "space_group": "P222_1", "property": "orbital make-up of the electronic states", "method": {"name": "r²SCAN, with Löwdin's projections of the states", "program": "our DFT code", "known_error": "In our tests on 61 crystals, our DFT code and VASP agreed within 0.05 eV on a centre and 1 point on a share nine times in ten, but another choice of orbitals often changes a share by 10 to 60% of itself, and typically moves a centre by 0.1 eV, or by 0.3 for an early metal's d and 0.7 for a metal's p."}, "notes": ["Our DFT code projects the states on free atoms' orbitals, made orthogonal by Löwdin's method, and our own script averages over energy, so counts and shares are approximate.", "A shell's centre is the mean energy of the middle 80% of its filled states, over all its element's atoms, and its marks are the means around their 10% and 90% points. Its count includes its share of the bonds, so a formally empty shell has one too.", "What a shell has below the lowest energy that is counted, as in the 2s bands of N, O and F, is left out, so its count can be short.", "Energies are from the valence-band top, and states are counted down to −12 eV. A shell may have gaps between its marks, so its centre is a mean and needn't be a level. Weight in a distant band can pull a mark far out, and the centre too.", "The shares of the highest filled and the lowest empty state are means over any states that are degenerate with them. Those within 0.3 eV can differ, since a flatter band nearby can outweigh that state.", "The d shell of Y is wide enough to take in part of the neighbours' states, so its weight in the filled states can be too high.", "These states are calculated without spin–orbit coupling, which would split Au 5d.", "The remaining notes are on the crystal's structure and ground state.", "In our tests on compounds of Rh, Ir, Pd, Pt or Au with oxygen or a halogen, the gap in r²SCAN was typically 30 to 50% narrower than HSE06's, which may itself be too wide."], "caution": "Some of these results are doubtful; see the notes after them.", "structure": {"cell": {"a": 5.63, "b": 10.704, "c": 5.626}, "sites": [["Y", "2c", 0, 0.401, 0.25], ["Y", "2d", 0.5, 0.599, 0.25], ["Au", "2a", 0.6845, 0, 0], ["Au", "2c", 0, 0.7796, 0.25], ["O", "2b", 0.2518, 0.5, 0], ["O", "2b", 0.7519, 0.5, 0], ["S", "4e", 0.2941, 0.2134, 0.4627]], "relaxed_in": "r²SCAN", "starting_structure": "a calculated one from the Open Quantum Materials Database"}, "values": {"filled_shells": {"Y 4d": {"electrons_per_atom": 1.3, "centre_eV": -3.64, "lower_mark_eV": -4.9, "upper_mark_eV": -1.4}, "Au 5d": {"electrons_per_atom": 9.5, "centre_eV": -2.95, "lower_mark_eV": -4.9, "upper_mark_eV": -1.3}, "O 2p": {"electrons_per_atom": 4.9, "centre_eV": -3.5, "lower_mark_eV": -4.5, "upper_mark_eV": -2.2}, "S 3p": {"electrons_per_atom": 4.7, "centre_eV": -2.72, "lower_mark_eV": -5.6, "upper_mark_eV": -0.6}}, "shares_within_0.3_eV_of_the_valence_band_top_percent": {"S 3p": 52, "Au 5d": 31, "Y 4d": 5, "O 2p": 2, "the rest": 9}, "shares_within_0.3_eV_of_the_conduction_band_bottom_percent": {"Y 4d": 52, "Au 5d": 2, "S 3p": 2, "O 2p": 1, "the rest": 43}, "shares_of_the_highest_filled_state_percent": {"S 3p": 66, "Au 5d": 25, "Y 4d": 4, "O 2p": 4, "the rest": 2}, "shares_of_the_lowest_empty_state_percent": {"Y 4d": 50, "Au 5d": 1, "the rest": 49}}, "ground_state": {"method": "r²SCAN", "program": "our DFT code", "energy_above_hull_meV_per_atom": 84, "magnetic_order": "none"}, "notes_on_the_results": {"notes": ["The rest of the states lies in shells that aren't named, such as most elements' outer s, or in no orbital, as between the atoms. At the conduction-band bottom it is so large that the named shells are a poor description. Most metals' empty p shells aren't projected on, so their neighbours' counts and shares take in part of that weight.", "The remaining notes are on the crystal's structure and ground state.", "The crystal's relaxation began in space group P2_1 with 16 atoms in the primitive cell, and ended within 0.03 Å of the higher symmetry of space group P222_1."]}, "run_times": {"this_property": ["Our DFT code, r²SCAN single point with density of states (16 atoms, 75 k-points, 600-point k-mesh for the density of states): 82 s on 16 vCPUs (AMD EPYC)."]}}